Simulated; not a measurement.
{"formula": "HfPd12Al3", "space_group": "P4/mmm", "property": "Bader charges", "method": {"name": "r²SCAN, with Bader's analysis of the density", "program": "our DFT code", "known_error": "In our tests on over 100 crystals, our DFT code's and VASP's mean charges of an element differed by 0.01 e in the median, and by about 0.3 e at most, in perchlorates, where our DFT code's match a calculation with all the electrons."}, "notes": ["Sites are numbered by element in the order of the structure's list, and are given only where an element's atoms differ by 0.05 e or more.", "A Bader charge is not an oxidation state: in a salt it's usually smaller, and in an alloy it also counts how the atoms share the space.", "Our own script averages the atoms' charges, and gives any maximum of the density on a bond between two like atoms of a non-metal or metalloid to those atoms.", "Electrons between the atoms, as in an electride, count as an atom's unless the density has a maximum there.", "The values leave out spin–orbit coupling."], "values": {"mean_charges_e": {"Hf": 1.86, "Pd": -0.58, "Al": 1.7}, "charges_of_unlike_sites_e": {"Pd1": -0.59, "Pd2": -0.52, "Pd3": -0.54, "Pd4": -0.56, "Pd5": -0.63}, "mean_basin_volumes_Å3": {"Hf": 12.2, "Pd": 16.9, "Al": 7.5}}, "structure": {"cell": {"a": 3.92, "c": 15.458}, "sites": [["Hf", "1a", 0, 0, 0], ["Pd", "1c", 0.5, 0.5, 0], ["Pd", "1d", 0.5, 0.5, 0.5], ["Pd", "2h", 0.5, 0.5, 0.253], ["Pd", "4i", 0, 0.5, 0.1297], ["Pd", "4i", 0, 0.5, 0.3768], ["Al", "1b", 0, 0, 0.5], ["Al", "2g", 0, 0, 0.257]], "relaxed_in": "r²SCAN", "starting_structure": "a calculated one from the Alexandria database"}, "ground_state": {"method": "r²SCAN", "program": "our DFT code", "energy_above_hull_meV_per_atom": 32, "magnetic_order": "none"}, "run_times": {"this_property": ["Our DFT code, r²SCAN single point with Bader charges (16 atoms, 864 k-points): 11 s on 16 vCPUs (AMD EPYC)."]}}